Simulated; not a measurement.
{"material": "amorphous Si₁₁Ge₅Se₆₁Te₂₃", "family": "selector and phase-change alloys", "design": {"base": "Se", "second": "Ge", "second_percent": 5, "third": "Si", "third_percent": 11, "fourth": "Te", "fourth_percent": 23}, "nominal_atomic_percent": {"Ge": 5.0, "Se": 61.0, "Si": 11.0, "Te": 23.0}, "method": "A learned potential (a NEP) cooled 6 melts of about 100 atoms (starting temperature 1200 K) at 0.7 K/ps, under 0.3 GPa, and another, PET-MAD, annealed them. r²SCAN+rVV10 then relaxed each glass's atoms and volume at 0 K. The melts were cooled under a load, which was chosen to bring six trial glasses near their measured densities. So fast a quench leaves more disorder than a real glass has, and the composition may really crystallise or unmix. VASP then calculated the cells in r²SCAN+rVV10 at one k-point, without spin. A cell counts as relaxed if no force is over 0.15 eV/Å. A learned potential proposes how the ions follow a strain or a field, and directions in which it slides are pinned. That can leave one cell's modulus a fifth too high. The moduli are Voigt's averages, an upper bound. Neighbours are counted within 0.4 Å of the sum of their covalent radii but not across four-membered rings, and their means are over the atoms. The mean bond length averages each kind of bond's median. The formation energy is from the elements' crystals and molecules, whose runs had their own cutoff and k-meshes, with no correction. The electrons' responses are plain r²SCAN's. The spectrum is of independent electrons on a finer mesh, with the empty bands raised by HSE06's shift. Tauc's line is fitted where α is 100,000 to 400,000 per cm. The index is at 1550 nm, from that spectrum alone. The index leaves out the defects' absorption, below the Tauc gap or under 0.25 eV in r²SCAN. A nearly gapless cell's index can be a fifth from the others'.", "check_against_measurements": {"summary": "Against measurements on chalcogenide films and glasses, this method's mean error, and its root-mean-square error in a change, were: density 3% low and 4% (32 cases, and 1 with no value); Young's modulus 14% low and 20% (32 cases); index 7% high and 11% (18 cases); dielectric constant κ 4% high and 24% (8 cases, and 2 with no value); Tauc gap 22% low and 29% (27 cases). Over amorphous materials of all sorts, they were 1% high and 2% for 50 bond lengths, and 1% high and 13% for 53 coordination numbers. Between like materials the Tauc gap did no better than predicting no change. There were too few cases to judge dielectric constant κ. No formation energy or thermal conductivity was compared.", "properties": {"density": {"bar": "met", "least_change_taken_as_resolved": "10%"}, "Young's modulus": {"bar": "missed, with an error in a change of 20%, against a bar of 13% and 44% for predicting no change", "least_change_taken_as_resolved": "22%"}, "refractive index": {"bar": "missed, with an error in a change of 11%, against a bar of 3.5% and 22% for predicting no change", "least_change_taken_as_resolved": "13%"}, "mean bond length": {"bar": "missed, with an error in a change of 2.7% among films, against a bar of 2% and 22% for predicting no change", "least_change_taken_as_resolved": "4%"}, "mean coordination number": {"bar": "missed, with an error in a change of 13% (15% among films), against a bar of 10% and 69% for predicting no change", "least_change_taken_as_resolved": "17%"}}, "failed": {"Tauc gap, between like materials": "an error in a change of 29%, against a bar of 9% and 24% for predicting no change"}}, "remarks": ["Tauc's line is fitted to the cells' mean r²SCAN spectrum of independent electrons, raised by that much, where α is 100,000 to 400,000 cm⁻¹."], "density_g_per_cm3": {"mean": 4.347, "standard_error": 0.035, "cells": 6}, "youngs_modulus_gpa": {"mean": 13.927, "standard_error": 1.125, "cells": 5}, "refractive_index": {"mean": 2.793, "standard_error": 0.054, "cells": 4}, "tauc_gap_ev": {"mean": 1.241, "standard_error": 0.068, "cells": 4}, "mean_coordination": {"mean": 2.36, "standard_error": 0.016, "cells": 6}, "mean_bond_length_angstrom": {"mean": 2.43, "standard_error": 0.005, "cells": 6}, "formation_energy_ev_per_atom": {"mean": -0.114, "standard_error": 0.002, "cells": 6}, "reuss_lower_bound_on_youngs_modulus_gpa": 12.402, "neighbours": {"Ge": {"Se": {"number": 3.833, "median_distance_angstrom": 2.386}, "Te": {"number": 0.167, "median_distance_angstrom": 2.611}}, "Se": {"Ge": {"number": 0.314, "median_distance_angstrom": 2.386}, "Se": {"number": 0.459, "median_distance_angstrom": 2.37}, "Si": {"number": 0.708, "median_distance_angstrom": 2.29}, "Te": {"number": 0.516, "median_distance_angstrom": 2.572}}, "Si": {"Se": {"number": 3.924, "median_distance_angstrom": 2.29}, "Te": {"number": 0.076, "median_distance_angstrom": 2.534}}, "Te": {"Ge": {"number": 0.036, "median_distance_angstrom": 2.611}, "Se": {"number": 1.37, "median_distance_angstrom": 2.572}, "Si": {"number": 0.036, "median_distance_angstrom": 2.534}, "Te": {"number": 0.739, "median_distance_angstrom": 2.783}}}, "spectrum": {"note": "Near and below the gap it includes the defect states that so fast a quench leaves.", "photon_energy_ev": [0.2, 0.7, 1.2, 1.7, 2.2, 2.7, 3.2, 3.7, 4.2], "epsilon_2": [0.0, 2.113, 1.303, 1.787, 4.179, 6.424, 7.488, 7.44, 6.601]}, "notes_on_the_results": {"remarks": ["Cell 1 gave no response to a field. Its gap in r²SCAN is under 0.25 eV, which is too narrow for a finite field.", "Cell 3 gave no response to a field. Its gap in r²SCAN is under 0.25 eV, which is too narrow for a finite field.", "Cell 3 gave no elastic constants. They came out unstable, which this method's noise can cause.", "Cell 4 gave no response to a field. Its ε∞ was very uneven or far too large, as a level in the gap can make it, and is left out.", "HSE06's highest filled and lowest empty levels at Γ, which may be a defect's, lie 0.31, 1.46, 0.08, 0.77 eV apart in the cells. It puts the six levels on each side of the gap 0.45 eV further apart, on average, than r²SCAN does.", "The cells' own indices are 2.849, 2.665, 2.743, 2.910, and those cells' mean density is 4.328 g/cm³."]}, "run_times": ["melt and quench on a learned NEP in LAMMPS, and an anneal on PET-MAD-S 1.6, 6 runs (100 atoms): 961 to 1,336 s each on 4 vCPUs (AMD EPYC).", "r²SCAN+rVV10 relaxation in VASP, 6 runs (100 atoms): 1,092 to 7,732 s each on 16 vCPUs (AMD EPYC).", "r²SCAN response to a field in VASP, with no result, 2 runs: 137 to 606 s each on 16 vCPUs (AMD EPYC).", "r²SCAN+rVV10 elastic constants in VASP, 5 runs (100 atoms): 1,189 to 2,165 s each on 16 vCPUs (AMD EPYC).", "HSE06 levels in VASP, 4 runs (100 atoms): 163 to 2,286 s each on 16 vCPUs (AMD EPYC).", "r²SCAN optical spectrum in VASP, 4 runs (100 atoms): 753 to 975 s each on 16 vCPUs (AMD EPYC).", "r²SCAN response to a field in VASP, 2 runs (100 atoms): 2,875 to 3,220 s each on 16 vCPUs (AMD EPYC).", "r²SCAN+rVV10 force constants in VASP, 2 runs (100 atoms): 766 to 839 s each on 16 vCPUs (AMD EPYC, Intel Xeon).", "r²SCAN+rVV10 elastic constants in VASP, with no result: 9,261 s on 16 vCPUs (Intel Xeon)."]}